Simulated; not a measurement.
{"material": "amorphous SiO₂/largely crystalline HfO₂ with an oxide layer of 75% Sr and 25% Li", "family": "dipole layers between amorphous silica and largely crystalline hafnia", "design": {"dopant": "Sr", "codopant": "Li", "share": 25}, "added_cations_1e14_per_cm2": {"Li": 1.81, "Sr": 5.44}, "method": "Learned potentials made this structure. NEP89 quenched the two films, and PET-MAD relaxed them, and then, with every mass set to 25 u, melted the middle of the stack at 5000 K, held it at 3200 K for 4.5 ps, cooled it to 1400 K in 9 ps and then to 100 K, and relaxed it. r²SCAN at 500 eV (PAW, Γ point, dipole correction) then relaxed it for up to 12 steps, towards 0.12 eV/Å. Atoms tagged 0 stayed where the potentials put them, and those tagged 2 moved as one body. The undoped stacks' and crystalline oxides' values were calculated beforehand in the DFT code, with the same PAW files. A threshold shift is the vacuum step of a blank, which is the same stack with a layer of HfO₂, less this stack's.", "check_against_measurements": "This method missed its check: for six elements, differences between mean shifts were 0.32 V off, where 0.25 was allowed and predicting no change gives 0.44. That supports a large change's direction, and not its size. The other quantities are unchecked. No measured shift was compared for Li. Measured with Sr alone, in other stacks: the most negative of five caps of unknown dose (Kirsch et al., Applied Physics Letters, 2008), whose shifts were 0.25 to 0.6 V in size (Sivasubramani et al., VLSI Symposium 2007).", "limits": "There is no silicon channel, gate metal or fixed charge, and the layer was put at the interface by hand. The potentials have no explicit long-range electrostatics. PET-MAD's energies favour large dipoles more than r²SCAN's do, so it probably exaggerates differences between layers. The slab's free faces can set its gap. The melt's height is fixed by an assumed volume for each oxide, which the added thickness mostly repeats.", "note": "This is one small glass. Its step scatters from glass to glass by 0.6 to 1.2 V, depending on the layer, so only the mean of many is a prediction. A state's shares are as the DFT code divides it among the atoms, and another division would give other shares.", "zero_of_the_shifts": "The blank only adds HfO₂ to HfO₂, which should shift nothing, yet its vacuum step lies 0.26 ± 0.05 V from that of the stack with no layer, for an unknown cause. So the zero of these shifts is unsure by about that much, and those from the blank were mostly more negative than the measured ones.", "threshold_shift_of_all_cells_V": {"mean": -1.219, "standard_error": 0.075, "cells": 128, "mean_from_the_stack_with_no_layer": -0.954}, "r2SCAN": {"vacuum_step_hafnia_less_silica_eV": 0.456, "slab_gap_eV": 3.481, "highest_filled_state_shares": {"Si": 0.0, "O": 0.95, "Hf": 0.04, "Sr": 0.0, "Li": 0.0}, "lowest_empty_state_shares": {"Si": 0.16, "O": 0.65, "Hf": 0.03, "Sr": 0.15, "Li": 0.01}, "threshold_shift_V": -2.057, "largest_force_left_eV_per_angstrom": 0.108, "dopants": {"Li": {"effective_coordination_number": 3.2, "oxygen_bond_angstrom": 1.986, "share_of_its_oxygens_on_Si": 0.43, "share_of_its_oxygens_on_Hf": 0.71}, "Sr": {"effective_coordination_number": 4.25, "oxygen_bond_angstrom": 2.493, "share_of_its_oxygens_on_Si": 0.24, "share_of_its_oxygens_on_Hf": 0.81}}, "Si_O_Si_bridges": 43, "oxygens_on_one_Si": 10, "O_O_bonds": 0}, "structure_from_the_learned_potentials": {"cell_angstrom": [10.5, 10.5, 29.0], "elements": "Si Si Si Si O Si O O O O O O O O Si O Si O O O O Si Si O Si O Si Si O Si O Si O O Si O O Si Si O Si O O O Si O Si O O O O O O O O Si O O O Si O O O O O O Si O O O Si O O O O Hf Hf Hf O O Hf O Hf O Hf O O Hf O O Hf Hf O O Hf Hf O O Hf Hf O O O O Hf O O Hf O Hf O O Hf O O O O O O O Hf O O O O Hf Hf O O O O O Hf Hf O O O O O O O O Hf Hf Sr O O Sr Li O Sr O O O Sr Li O Sr Sr", "tags": "101101010100101010011001100100000010100100011100110111110010110101011110122222222111122111122121111111221112212121212212111211212211122212122222111111111111111", "positions_angstrom": [[0.176, 5.973, 16.194], [0.029, 0.477, 6.397], [4.479, 1.138, 11.125], [1.521, 1.031, 10.084], [0.359, 4.674, 5.758], [8.28, 2.807, 11.586], [9.82, 3.483, 7.78], [8.249, 1.197, 11.895], [0.684, 6.24, 7.967], [7.028, 9.29, 12.133], [0.181, 1.954, 5.745], [3.672, 9.9, 8.049], [10.328, 7.399, 10.287], [10.15, 7.222, 5.769], [4.652, 3.786, 9.679], [7.643, 7.976, 5.847], [10.343, 6.078, 9.345], [6.54, 6.491, 7.645], [8.519, 3.264, 5.477], [4.988, 10.36, 10.26], [1.273, 8.007, 12.395], [5.299, 6.483, 8.657], [2.772, 0.63, 7.448], [4.864, 1.286, 12.644], [8.28, 10.055, 11.519], [7.267, 3.893, 7.699], [9.726, 9.904, 8.918], [3.127, 4.762, 11.97], [4.418, 3.445, 8.148], [9.18, 8.419, 6.273], [9.658, 9.838, 5.598], [4.358, 3.107, 6.578], [4.987, 6.878, 5.566], [2.139, 1.494, 8.676], [0.574, 3.709, 11.34], [1.559, 10.446, 6.605], [3.903, 8.342, 12.822], [0.732, 6.16, 6.337], [6.57, 6.749, 6.056], [5.204, 7.93, 9.387], [3.713, 6.039, 6.229], [9.44, 8.628, 7.892], [3.912, 6.239, 7.833], [5.236, 2.447, 10.398], [4.169, 9.215, 9.468], [3.002, 6.284, 11.45], [8.556, 4.02, 8.654], [9.779, 0.637, 7.842], [0.26, 4.806, 17.325], [9.275, 6.613, 12.581], [2.232, 6.563, 5.836], [0.644, 2.233, 10.695], [5.466, 5.248, 9.754], [9.611, 9.282, 12.106], [8.316, 3.132, 9.994], [10.198, 7.764, 11.903], [7.074, 5.351, 5.406], [8.817, 5.601, 8.977], [9.679, 3.554, 12.198], [9.993, 3.36, 6.168], [0.481, 4.853, 10.222], [2.797, 0.912, 11.113], [3.708, 4.437, 5.881], [0.592, 10.204, 9.824], [3.584, 1.677, 6.489], [1.692, 4.107, 12.45], [7.146, 3.866, 6.074], [3.304, 3.982, 10.541], [2.92, 8.648, 10.343], [8.451, 9.988, 9.898], [2.788, 7.843, 11.772], [5.812, 2.971, 5.844], [0.732, 5.446, 19.929], [0.759, 6.734, 23.541], [7.763, 6.734, 23.534], [4.262, 0.115, 22.063], [6.012, 2.78, 23.164], [7.762, 0.117, 22.065], [6.012, 4.25, 21.771], [9.514, 6.779, 21.578], [9.511, 2.78, 23.17], [7.684, 5.182, 19.868], [4.214, 1.683, 16.865], [9.523, 1.909, 17.378], [7.372, 6.64, 16.608], [6.013, 6.778, 21.578], [9.512, 4.251, 21.78], [5.496, 7.169, 19.473], [1.482, 8.519, 18.406], [7.046, 7.928, 18.356], [7.831, 2.62, 16.546], [7.762, 5.365, 22.061], [7.758, 3.928, 23.591], [9.358, 9.801, 17.801], [0.762, 5.367, 22.066], [6.186, 4.275, 18.641], [4.668, 5.357, 19.829], [7.478, 0.758, 15.948], [8.7, 4.883, 13.78], [2.604, 9.896, 19.304], [2.943, 3.162, 16.421], [2.739, 0.85, 17.998], [2.508, 1.531, 21.581], [2.511, 9.503, 21.78], [9.576, 1.073, 19.231], [8.705, 3.217, 14.887], [4.185, 0.569, 15.308], [0.76, 0.118, 22.067], [6.014, 1.528, 21.581], [7.393, 9.72, 17.312], [2.508, 6.782, 21.583], [1.379, 7.033, 16.072], [4.262, 5.366, 22.062], [5.716, 0.262, 17.818], [4.264, 6.732, 23.537], [7.778, 0.219, 19.855], [9.511, 9.502, 21.775], [4.263, 3.925, 23.589], [4.781, 2.772, 18.953], [6.013, 9.5, 21.774], [5.987, 1.245, 19.534], [7.411, 2.593, 18.789], [3.93, 8.217, 19.348], [0.761, 1.485, 23.542], [5.608, 5.978, 17.509], [9.636, 4.643, 19.092], [2.512, 2.779, 23.167], [7.988, 4.742, 17.366], [7.76, 9.176, 23.591], [0.759, 9.177, 23.592], [0.779, 0.208, 19.926], [10.388, 2.915, 19.51], [0.387, 8.788, 16.824], [2.51, 8.03, 23.168], [4.262, 9.174, 23.591], [0.762, 3.928, 23.594], [5.803, 3.206, 16.592], [7.762, 1.485, 23.54], [4.314, 0.228, 20.07], [4.261, 1.483, 23.536], [2.512, 4.252, 21.778], [9.511, 1.531, 21.584], [6.012, 8.028, 23.164], [9.511, 8.029, 23.164], [4.203, 4.941, 15.622], [7.006, 8.502, 15.788], [4.281, 4.638, 13.066], [0.65, 2.608, 15.855], [5.488, 3.138, 12.744], [7.276, 3.735, 12.444], [2.561, 10.174, 13.889], [0.956, 10.154, 15.607], [10.395, 5.222, 14.788], [7.183, 5.881, 14.662], [2.356, 3.153, 19.478], [1.978, 6.942, 19.635], [9.445, 7.054, 16.609], [6.196, 10.432, 14.15], [6.106, 7.094, 12.433]]}, "structure_after_r2SCAN": {"cell_angstrom": [10.5, 10.5, 29.0], "elements": "Si Si Si Si O Si O O O O O O O O Si O Si O O O O Si Si O Si O Si Si O Si O Si O O Si O O Si Si O Si O O O Si O Si O O O O O O O O Si O O O Si O O O O O O Si O O O Si O O O O Hf Hf Hf O O Hf O Hf O Hf O O Hf O O Hf Hf O O Hf Hf O O Hf Hf O O O O Hf O O Hf O Hf O O Hf O O O O O O O Hf O O O O Hf Hf O O O O O Hf Hf O O O O O O O O Hf Hf Sr O O Sr Li O Sr O O O Sr Li O Sr Sr", "tags": "101101010100101010011001100100000010100100011100110111110010110101011110122222222111122111122121111111221112212121212212111211212211122212122222111111111111111", "positions_angstrom": [[0.092, 6.234, 16.067], [0.029, 0.477, 6.397], [4.461, 1.169, 11.107], [1.504, 1.056, 10.084], [0.359, 4.674, 5.758], [8.25, 2.872, 11.586], [9.82, 3.483, 7.78], [8.237, 1.266, 11.885], [0.684, 6.24, 7.967], [6.986, 9.397, 12.109], [0.181, 1.954, 5.745], [3.672, 9.9, 8.049], [10.307, 7.47, 10.22], [10.15, 7.222, 5.769], [4.656, 3.799, 9.674], [7.643, 7.976, 5.847], [10.333, 6.106, 9.343], [6.54, 6.491, 7.645], [8.519, 3.264, 5.477], [4.96, 10.366, 10.271], [1.206, 8.047, 12.354], [5.299, 6.483, 8.657], [2.772, 0.63, 7.448], [4.833, 1.368, 12.616], [8.249, 10.134, 11.497], [7.267, 3.893, 7.699], [9.726, 9.904, 8.918], [3.099, 4.806, 11.937], [4.418, 3.445, 8.148], [9.18, 8.419, 6.273], [9.658, 9.838, 5.598], [4.358, 3.107, 6.578], [4.987, 6.878, 5.566], [2.139, 1.494, 8.676], [0.547, 3.74, 11.337], [1.559, 10.446, 6.605], [3.832, 8.366, 12.809], [0.732, 6.16, 6.337], [6.57, 6.749, 6.056], [5.189, 7.938, 9.376], [3.713, 6.039, 6.229], [9.44, 8.628, 7.892], [3.912, 6.239, 7.833], [5.23, 2.444, 10.347], [4.153, 9.22, 9.474], [2.905, 6.315, 11.406], [8.556, 4.02, 8.654], [9.779, 0.637, 7.842], [0.162, 5.082, 17.205], [9.164, 6.711, 12.441], [2.232, 6.563, 5.836], [0.628, 2.269, 10.677], [5.478, 5.252, 9.743], [9.582, 9.36, 12.064], [8.308, 3.141, 9.982], [10.146, 7.841, 11.839], [7.074, 5.351, 5.406], [8.817, 5.601, 8.977], [9.651, 3.61, 12.182], [9.993, 3.36, 6.168], [0.474, 4.899, 10.231], [2.781, 0.937, 11.103], [3.708, 4.437, 5.881], [0.585, 10.223, 9.82], [3.584, 1.677, 6.489], [1.688, 4.109, 12.428], [7.146, 3.866, 6.074], [3.305, 4.015, 10.517], [2.889, 8.663, 10.321], [8.435, 10.035, 9.872], [2.724, 7.872, 11.759], [5.812, 2.971, 5.844], [0.615, 5.767, 19.787], [0.624, 7.058, 23.411], [7.628, 7.057, 23.404], [4.128, 0.439, 21.933], [5.877, 3.103, 23.034], [7.627, 0.44, 21.935], [5.877, 4.574, 21.641], [9.379, 7.102, 21.448], [9.376, 3.103, 23.04], [7.544, 5.487, 19.745], [4.117, 1.975, 16.748], [9.428, 2.177, 17.291], [7.284, 6.907, 16.516], [5.878, 7.101, 21.448], [9.378, 4.574, 21.649], [5.382, 7.454, 19.353], [1.412, 8.824, 18.245], [6.978, 8.168, 18.258], [7.734, 2.871, 16.484], [7.628, 5.688, 21.93], [7.623, 4.251, 23.461], [9.268, 10.066, 17.706], [0.627, 5.69, 21.936], [6.068, 4.573, 18.533], [4.53, 5.659, 19.694], [7.403, 1.008, 15.892], [8.609, 5.051, 13.716], [2.485, 10.22, 19.168], [2.86, 3.434, 16.22], [2.603, 1.176, 17.854], [2.374, 1.854, 21.451], [2.376, 9.827, 21.65], [9.463, 1.378, 19.148], [8.648, 3.425, 14.825], [4.124, 0.786, 15.238], [0.625, 0.441, 21.936], [5.879, 1.851, 21.45], [7.295, 9.99, 17.283], [2.373, 7.105, 21.452], [1.288, 7.302, 15.925], [4.127, 5.689, 21.932], [5.6, 0.539, 17.709], [4.129, 7.056, 23.406], [7.641, 0.501, 19.701], [9.376, 9.825, 21.644], [4.128, 4.248, 23.459], [4.66, 3.065, 18.8], [5.878, 9.823, 21.644], [5.855, 1.54, 19.414], [7.296, 2.887, 18.675], [3.851, 8.539, 19.224], [0.626, 1.808, 23.411], [5.502, 6.26, 17.379], [9.525, 4.949, 18.985], [2.377, 3.102, 23.036], [7.896, 5.026, 17.261], [7.626, 9.499, 23.461], [0.624, 9.5, 23.462], [0.662, 0.51, 19.794], [10.283, 3.223, 19.391], [0.263, 9.048, 16.707], [2.376, 8.353, 23.038], [4.128, 9.498, 23.46], [0.627, 4.251, 23.464], [5.708, 3.476, 16.459], [7.627, 1.808, 23.41], [4.17, 0.56, 19.937], [4.126, 1.806, 23.405], [2.377, 4.575, 21.647], [9.376, 1.854, 21.454], [5.877, 8.351, 23.034], [9.376, 8.352, 23.034], [4.105, 5.241, 15.524], [6.912, 8.763, 15.723], [4.27, 4.738, 13.012], [0.585, 2.76, 15.766], [5.447, 3.213, 12.818], [7.221, 3.814, 12.385], [2.535, 10.29, 13.892], [0.828, 10.416, 15.481], [10.304, 5.478, 14.66], [7.111, 6.099, 14.549], [2.246, 3.485, 19.375], [1.874, 7.256, 19.516], [9.355, 7.317, 16.468], [6.17, 10.573, 14.145], [6.082, 7.212, 12.438]]}, "run_times": ["melt and quench of 2 cells with the learned potential PET-MAD, 64 runs (159 atoms): 2,457 to 6,247 s each on 4 vCPUs (AMD EPYC, Intel Xeon).", "r²SCAN relaxation, 128 runs (159 atoms): 148 to 805 s each on 16 vCPUs (AMD EPYC, Intel Xeon).", "HSE06 single point, 4 runs (159 atoms): 485 to 818 s each on 16 vCPUs (AMD EPYC, Intel Xeon)."]}